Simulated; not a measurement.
{"formula": "GeAsS", "space_group": "Pnna", "property": "point defect", "of": {"defect": "F on S's site"}, "method": {"name": "HSE06 supercell at one k-point, with the atoms held where r²SCAN+rVV10 left them after a search in PBEsol, and corrected for its size", "program": "VASP 6.6.1, with our DFT code for the band gap and the permittivities, and pydefect 0.10.1 for the correction", "known_error": "Twenty donors' levels were 0.13 eV from measured ones on average, but the eight deeper than 0.1 eV were 0.3 off and the worst 1.2."}, "notes": ["Charges from +1 to −1 were calculated, in a supercell of 48 atoms whose images lie 10.0 Å apart. There, at one mean-value k-point, away from Γ, VASP relaxed nine defect structures with PBEsol, and then, with r²SCAN+rVV10, the best at each charge that the defect held. A relaxation stops, often at its first step in the second functional, once it is predicted to gain under 4 meV more in the first or 8 meV in the second, and that gain is counted. One that runs out of steps may have up to 50 meV left. The size correction (after Kumagai and Oba) uses a static permittivity of 6.8 to 12.2 by axis.", "Only the nearest neighbours are listed, so longer bonds may be left out.", "The remaining notes are on the crystal's structure and ground state.", "The gap in r²SCAN+rVV10 is typically 20 to 30% too narrow, by our tests."], "caution": "Some of these results are doubtful; see the notes after them.", "values": {"host_band_gap_eV": 2.59, "stable_charges": [1, -1], "further_charges_may_be_stable": true, "transition_levels": [{"charges": "+1/-1", "above_valence_band_eV": 1.53, "below_conduction_band_eV": 1.05}]}, "structure": {"cell": {"a": 4.981, "b": 10.004, "c": 11.635}, "sites": [["Ge", "4c", 0.25, 0, 0.2373], ["Ge", "4d", 0.6909, 0.25, 0.25], ["As", "8e", 0.0814, 0.5897, 0.8751], ["S", "8e", 0.0743, 0.651, 0.3811]], "relaxed_in": "r²SCAN+rVV10", "starting_structure": "a guess, made by putting other elements into another crystal's structure, and relaxing or resizing it with learned potentials"}, "ground_state": {"method": "r²SCAN+rVV10", "program": "our DFT code", "energy_above_hull_meV_per_atom": 0, "magnetic_order": "none"}, "notes_on_the_results": {"notes": ["VASP then ran HSE06 on three of the defect's structures and on the perfect cell, with the atoms held. Those are the states that were stable in r²SCAN or might become so, and the hybrid hasn't tested any other charge. The valence-band top is the perfect cell's highest level, moved by r²SCAN's step from its k-point to the true top, and the gap of 2.6 eV is HSE06's by our DFT code.", "As the Fermi level rises through the gap, the defect's charge goes from +1 to −1. (+1/−1) lies 1.53 eV above the valence-band top and 1.05 eV below the conduction-band bottom. It takes more than one electron at once, but there the charge 0 lies 0.07 eV higher, so near that a negative U isn't shown.", "Counting from the valence-band top, the study from r²SCAN+rVV10's energies, in the same gap, has (+1/−1) at 1.41 eV.", "At a charge of +1, it has 2 Ge at 1.93 to 2.06 Å, where S had 2 Ge at 2.24 Å, and lies 0.7 Å off the site. At a charge of −1, it has 1 Ge at 1.87 Å, where S had 2 Ge at 2.24 Å (of which 1 Ge is now 3.03 Å away), and lies 1.1 Å off the site.", "HSE06 often makes so wide a gap too narrow, by a few tenths of an eV or, in the widest, by over 2 eV, so levels may lie further from one edge or both than is given, and one just inside the true gap may be missed."]}, "run_times": {"this_property": ["Our DFT code, r²SCAN single point (24 atoms, 16 k-points): 14 s on 4 vCPUs (AMD EPYC).", "Our DFT code, r²SCAN single point (24 atoms, 72 k-points): 11 s on 16 vCPUs (AMD EPYC).", "Our DFT code, r²SCAN single point with band energies, 3 runs (24 atoms, 16 k-points): from 9 s (bands at 20 k-points) to 19 s (bands at 53 k-points) on 16 vCPUs (AMD EPYC), summing to 42 s.", "Our DFT code, r²SCAN single point with band energies, 2 runs (24 atoms): 21 s (16 k-points, bands at 10 k-points) and 26 s (32 k-points, bands at 4 k-points) on 4 vCPUs (AMD EPYC).", "Our DFT code, HSE06 single point with band energies (24 atoms, 20 k-points, bands at 5 k-points): 3.6 min on 32 vCPUs (AMD EPYC).", "Our DFT code, r²SCAN DFPT Γ-point phonons, permittivity and Born charges with their ground state (24 atoms, 36 k-points, further k-points of its own for the field's response): 3.0 min on 16 vCPUs (AMD EPYC).", "pydefect, finite-size charge corrections, 10 runs: 2 to 3 s each on 4 vCPUs (AMD EPYC), summing to 21 s.", "Its runs, timed or not, include those on the perfect crystal, and the semilocal search for the defect's structures."]}}